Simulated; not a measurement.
{"formula": "Sc3AuC", "space_group": "I4/mcm", "property": "orbital make-up of the electronic states", "method": {"name": "r²SCAN, with Löwdin's projections of the states", "program": "our DFT code", "known_error": "In our tests on 61 crystals, our DFT code and VASP agreed within 0.05 eV on a centre and 1 point on a share nine times in ten, but another choice of orbitals often changes a share by 10 to 60% of itself, and typically moves a centre by 0.1 eV, or by 0.3 for an early metal's d and 0.7 for a metal's p."}, "notes": ["Our DFT code projects the states on free atoms' orbitals, made orthogonal by Löwdin's method, and our own script averages over energy, so counts and shares are approximate.", "A shell's centre is the mean energy of the middle 80% of its filled states, over all its element's atoms, and its marks are the means around their 10% and 90% points. Its count includes its share of the bonds, so a formally empty shell has one too.", "Energies are from the Fermi level, and states are counted down to −12 eV, or −17 for Sc 3d and C 2p. A shell may have gaps between its marks, so its centre is a mean and needn't be a level. Weight in a distant band can pull a mark far out, and the centre too.", "Densities of states are of both spins, and are converged to about 5%, except beside narrow peaks and in dips. Those at the Fermi level are averaged over about 0.1 eV, so beside a steep edge they take in its tail.", "The rest of the states lies in shells that aren't named, such as most elements' outer s, or in no orbital, as between the atoms. Most metals' empty p shells aren't projected on, so their neighbours' counts and shares take in part of that weight.", "The d shell of Sc is wide enough to take in part of the neighbours' states, so its weight in the filled states and at the Fermi level can be too high.", "These states are calculated without spin–orbit coupling, which would split Au 5d."], "structure": {"cell": {"a": 6.28, "c": 9.051}, "sites": [["Sc", "4a", 0, 0, 0.25], ["Sc", "8h", 0.1968, 0.6968, 0], ["Au", "4b", 0, 0.5, 0.25], ["C", "4c", 0, 0, 0]], "relaxed_in": "r²SCAN", "starting_structure": "a calculated one from the Alexandria database"}, "values": {"filled_shells": {"Sc 3d": {"electrons_per_atom": 1.8, "centre_eV": -1.93, "lower_mark_eV": null, "upper_mark_eV": -0.1}, "Au 5d": {"electrons_per_atom": 9.6, "centre_eV": -4.77, "lower_mark_eV": -5.0, "upper_mark_eV": -4.4}, "C 2p": {"electrons_per_atom": 3.6, "centre_eV": -2.28, "lower_mark_eV": -3.7, "upper_mark_eV": -1.2}}, "states_at_the_fermi_level_per_eV_per_atom": 0.87, "mean_states_per_eV_per_atom_in_ranges_from_the_fermi_level": {"−1.5 to 0 eV": 0.59, "−0.3 to 0 eV": 1.0, "0 to 0.3 eV": 0.67, "0 to 1.5 eV": 0.51}, "shares_at_the_fermi_level_percent": {"Sc 3d": 72, "C 2p": 3, "Au 5d": 2, "the rest": 24}, "states_at_the_fermi_level_per_eV_per_atom_of_its_element": {"Sc 3d": 1.04, "Au 5d": 0.067, "C 2p": 0.12}}, "ground_state": {"method": "r²SCAN", "program": "our DFT code", "energy_above_hull_meV_per_atom": 0, "magnetic_order": "none"}, "notes_on_the_results": {"notes": ["Part of Sc 3d lies far down, among the s bands, which pull its lower mark down to −6.0 eV, so that isn't given as a value.", "Within 1.5 eV of the Fermi level the density of states, per eV and atom and averaged over about 0.1 eV, is highest (1.18) at −0.10 eV. It stays above half of that from −0.47 to +0.38 eV. Within 1.5 eV of the Fermi level it is lowest (0.21) at +0.85 eV."]}, "run_times": {"this_property": ["Our DFT code, r²SCAN single point with density of states (10 atoms, 8×8×8 k-mesh, 15×15×15 k-mesh for the density of states): 21 s on 16 vCPUs (AMD EPYC)."]}}